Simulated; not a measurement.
{"material": "amorphous SiO₂/largely crystalline HfO₂ with an oxide layer of 50% La and 50% Li", "family": "dipole layers between amorphous silica and largely crystalline hafnia", "design": {"dopant": "La", "codopant": "Li", "share": 50}, "added_cations_1e14_per_cm2": {"La": 3.63, "Li": 3.63}, "method": "Learned potentials made this structure. NEP89 quenched the two films, and PET-MAD relaxed them, and then, with every mass set to 25 u, melted the middle of the stack at 5000 K, held it at 3200 K for 4.5 ps, cooled it to 1400 K in 9 ps and then to 100 K, and relaxed it. r²SCAN at 500 eV (PAW, Γ point, dipole correction) then relaxed it for up to 12 steps, towards 0.12 eV/Å. Atoms tagged 0 stayed where the potentials put them, and those tagged 2 moved as one body. The undoped stacks' and crystalline oxides' values were calculated beforehand in the DFT code, with the same PAW files. A threshold shift is the vacuum step of a blank, which is the same stack with a layer of HfO₂, less this stack's.", "check_against_measurements": "This method missed its check: for six elements, differences between mean shifts were 0.32 V off, where 0.25 was allowed and predicting no change gives 0.44. That supports a large change's direction, and not its size. The other quantities are unchecked. No measured shift was compared for Li.", "limits": "There is no silicon channel, gate metal or fixed charge, and the layer was put at the interface by hand. The potentials have no explicit long-range electrostatics. PET-MAD's energies favour large dipoles more than r²SCAN's do, so it probably exaggerates differences between layers. The slab's free faces can set its gap. The melt's height is fixed by an assumed volume for each oxide, which the added thickness mostly repeats.", "note": "This is one small glass. Its step scatters from glass to glass by 0.6 to 1.2 V, depending on the layer, so only the mean of many is a prediction. A state's shares are as the DFT code divides it among the atoms, and another division would give other shares.", "zero_of_the_shifts": "The blank only adds HfO₂ to HfO₂, which should shift nothing, yet its vacuum step lies 0.26 ± 0.05 V from that of the stack with no layer, for an unknown cause. So the zero of these shifts is unsure by about that much, and those from the blank were mostly more negative than the measured ones.", "threshold_shift_of_all_cells_V": {"mean": -0.989, "standard_error": 0.079, "cells": 128, "mean_from_the_stack_with_no_layer": -0.724}, "r2SCAN": {"vacuum_step_hafnia_less_silica_eV": -0.393, "slab_gap_eV": 4.334, "highest_filled_state_shares": {"O": 0.93, "Si": 0.05, "Hf": 0.0, "Li": 0.02, "La": 0.01}, "lowest_empty_state_shares": {"O": 0.39, "Si": 0.0, "Hf": 0.61, "Li": 0.0, "La": 0.0}, "threshold_shift_V": -0.902, "largest_force_left_eV_per_angstrom": 0.057, "dopants": {"La": {"effective_coordination_number": 5.33, "oxygen_bond_angstrom": 2.425, "share_of_its_oxygens_on_Si": 0.5, "share_of_its_oxygens_on_Hf": 0.55}, "Li": {"effective_coordination_number": 2.84, "oxygen_bond_angstrom": 1.936, "share_of_its_oxygens_on_Si": 0.77, "share_of_its_oxygens_on_Hf": 0.31}}, "Si_O_Si_bridges": 42, "oxygens_on_one_Si": 12, "O_O_bonds": 0}, "structure_from_the_learned_potentials": {"cell_angstrom": [10.5, 10.5, 28.0], "elements": "O O Si O O O O Si O O O Si O O O Si O Si Si O O O O O O O Si O Si Si O O O Si O O Si O Si O Si O O O O Si O O Si O Si O O O O Si O O Si O O Si Si O O Si Si O Si Si O O O O Hf O O O O O O O O O Hf Hf O Hf Hf O O Hf O Hf O O O Hf O Hf Hf O O O O O O Hf Hf O O O Hf Hf O O Hf O Hf O O Hf O O O Hf O O O O Hf Hf O Hf O O O Hf O O O O Hf Hf Li Li O O Li O O La La O La O Li La O O", "tags": "1000100110000110010010110010011010101111100110011111001110000100111100112212111222122212111221121121212122212211121212112222122111122211211121211111111111111111", "positions_angstrom": [[6.437, 9.054, 9.723], [10.329, 9.98, 5.29], [3.38, 1.358, 5.993], [6.757, 5.049, 8.187], [0.743, 9.502, 9.805], [6.169, 8.656, 5.49], [4.841, 9.188, 7.672], [3.288, 8.164, 11.502], [5.84, 8.68, 14.844], [3.032, 5.545, 5.065], [8.821, 7.913, 5.366], [7.364, 7.682, 6.033], [7.902, 3.769, 6.218], [8.467, 7.384, 10.163], [3.267, 2.017, 10.263], [0.332, 0.782, 6.108], [10.494, 8.426, 7.398], [4.224, 2.06, 8.984], [10.331, 9.633, 8.488], [9.469, 2.91, 8.214], [9.384, 4.101, 10.672], [4.723, 3.605, 8.814], [5.4, 5.673, 10.483], [5.27, 0.78, 9.333], [10.488, 4.592, 6.51], [1.016, 7.548, 5.099], [10.276, 3.506, 9.49], [3.54, 8.05, 5.727], [9.413, 3.357, 6.654], [4.378, 9.083, 14.256], [8.686, 10.421, 14.247], [0.295, 0.471, 7.712], [0.673, 2.3, 10.015], [10.304, 8.426, 5.768], [4.363, 8.334, 12.746], [1.853, 0.997, 5.673], [0.868, 9.85, 11.4], [8.08, 8.191, 12.687], [1.883, 2.149, 11.082], [6.911, 1.574, 15.306], [8.455, 9.799, 12.758], [9.912, 2.078, 5.786], [6.963, 6.157, 5.73], [6.853, 3.548, 10.481], [0.792, 4.717, 9.001], [3.625, 4.202, 5.831], [1.872, 6.428, 7.23], [1.861, 8.763, 12.044], [7.78, 8.379, 9.112], [3.849, 9.087, 10.223], [5.902, 4.552, 9.516], [1.588, 0.736, 11.779], [3.558, 1.579, 7.6], [3.666, 2.724, 5.142], [8.524, 10.361, 16.856], [4.996, 9.627, 9.225], [6.396, 5.783, 15.182], [4.324, 0.111, 5.526], [2.386, 6.914, 5.747], [5.187, 4.408, 6.199], [7.48, 7.823, 7.633], [8.716, 6.982, 11.767], [4.714, 9.126, 6.071], [2.556, 3.998, 7.055], [10.237, 6.672, 12.126], [8.007, 4.075, 11.558], [8.372, 0.877, 15.544], [1.929, 3.329, 12.134], [6.7, 4.818, 6.576], [1.29, 4.928, 7.466], [7.763, 5.649, 12.013], [8.758, 9.705, 8.946], [6.367, 5.746, 22.871], [1.117, 8.5, 21.11], [3.02, 3.292, 17.545], [1.109, 5.772, 20.919], [2.838, 2.636, 15.653], [9.907, 9.847, 12.03], [8.45, 4.846, 17.094], [4.621, 8.502, 21.098], [4.62, 0.526, 20.913], [6.367, 0.496, 22.866], [1.02, 7.064, 16.841], [2.865, 5.747, 22.864], [9.87, 9.62, 21.408], [8.115, 1.783, 22.503], [2.887, 4.584, 19.274], [8.116, 7.032, 22.5], [1.119, 0.307, 18.823], [0.577, 4.43, 14.384], [1.097, 4.192, 17.37], [4.617, 1.784, 22.497], [4.616, 3.25, 21.108], [4.491, 0.573, 18.708], [10.184, 1.698, 18.604], [9.867, 8.184, 22.935], [6.371, 10.311, 19.159], [8.201, 0.635, 18.766], [6.365, 8.187, 22.922], [4.522, 5.982, 18.696], [4.617, 7.036, 22.492], [4.95, 7.471, 17.391], [6.365, 2.937, 22.932], [7.825, 2.42, 18.041], [1.113, 3.247, 21.107], [9.864, 5.742, 22.871], [8.123, 8.496, 21.11], [9.82, 8.354, 17.337], [9.862, 4.366, 21.4], [9.864, 2.935, 22.928], [4.019, 10.178, 17.02], [9.845, 4.515, 19.276], [8.251, 5.886, 18.818], [2.863, 4.368, 21.4], [9.766, 9.738, 19.224], [2.87, 8.186, 22.921], [2.992, 8.466, 17.187], [9.87, 0.494, 22.879], [2.486, 3.789, 14.025], [2.896, 9.712, 19.286], [2.864, 2.936, 22.927], [2.87, 9.619, 21.396], [8.122, 0.521, 20.922], [4.618, 5.772, 20.915], [3.146, 8.431, 15.138], [1.115, 1.783, 22.499], [2.871, 0.495, 22.864], [4.572, 3.561, 13.412], [4.317, 4.795, 17.118], [6.367, 5.054, 19.11], [9.722, 3.28, 17.47], [6.367, 4.368, 21.402], [8.113, 3.243, 21.108], [1.114, 7.034, 22.499], [2.565, 1.69, 18.67], [9.411, 2.151, 15.718], [8.114, 5.771, 20.918], [1.14, 5.834, 18.655], [4.876, 2.294, 17.801], [4.292, 0.176, 14.016], [1.112, 0.525, 20.918], [1.078, 9.585, 17.225], [6.373, 9.619, 21.397], [6.865, 7.454, 16.008], [3.56, 0.86, 15.6], [1.289, 6.003, 11.094], [3.052, 6.621, 11.302], [7.37, 0.186, 11.974], [7.277, 0.416, 10.156], [2.764, 7.074, 18.745], [7.742, 7.592, 17.901], [0.774, 6.644, 14.435], [6.376, 3.7, 16.549], [8.0, 3.155, 12.851], [5.02, 5.796, 12.844], [10.011, 7.04, 18.891], [9.576, 3.295, 14.092], [5.919, 1.699, 13.174], [2.913, 5.683, 14.052], [8.968, 7.698, 15.648]]}, "structure_after_r2SCAN": {"cell_angstrom": [10.5, 10.5, 28.0], "elements": "O O Si O O O O Si O O O Si O O O Si O Si Si O O O O O O O Si O Si Si O O O Si O O Si O Si O Si O O O O Si O O Si O Si O O O O Si O O Si O O Si Si O O Si Si O Si Si O O O O Hf O O O O O O O O O Hf Hf O Hf Hf O O Hf O Hf O O O Hf O Hf Hf O O O O O O Hf Hf O O O Hf Hf O O Hf O Hf O O Hf O O O Hf O O O O Hf Hf O Hf O O O Hf O O O O Hf Hf Li Li O O Li O O La La O La O Li La O O", "tags": "1000100110000110010010110010011010101111100110011111001110000100111100112212111222122212111221121121212122212211121212112222122111122211211121211111111111111111", "positions_angstrom": [[6.424, 9.035, 9.713], [10.329, 9.98, 5.29], [3.38, 1.358, 5.993], [6.757, 5.049, 8.187], [0.776, 9.481, 9.769], [6.169, 8.656, 5.49], [4.841, 9.188, 7.672], [3.241, 8.187, 11.341], [5.807, 8.847, 14.591], [3.032, 5.545, 5.065], [8.821, 7.913, 5.366], [7.364, 7.682, 6.033], [7.902, 3.769, 6.218], [8.496, 7.351, 10.045], [3.352, 1.912, 10.263], [0.332, 0.782, 6.108], [10.494, 8.426, 7.398], [4.27, 2.05, 8.962], [10.331, 9.633, 8.488], [9.469, 2.91, 8.214], [9.431, 4.007, 10.68], [4.723, 3.605, 8.814], [5.423, 5.725, 10.426], [5.366, 0.805, 9.243], [10.488, 4.592, 6.51], [1.016, 7.548, 5.099], [10.316, 3.48, 9.469], [3.54, 8.05, 5.727], [9.413, 3.357, 6.654], [4.327, 9.166, 14.004], [8.611, 10.492, 14.021], [0.295, 0.471, 7.712], [0.778, 2.273, 9.861], [10.304, 8.426, 5.768], [4.353, 8.319, 12.548], [1.853, 0.997, 5.673], [0.86, 9.852, 11.36], [8.012, 8.228, 12.504], [1.926, 2.12, 10.993], [6.847, 1.636, 15.084], [8.393, 9.838, 12.562], [9.912, 2.078, 5.786], [6.963, 6.157, 5.73], [6.857, 3.559, 10.44], [0.783, 4.737, 8.998], [3.625, 4.202, 5.831], [1.872, 6.428, 7.23], [1.86, 8.786, 12.025], [7.771, 8.398, 9.09], [3.799, 9.217, 10.147], [5.898, 4.566, 9.5], [1.539, 0.757, 11.738], [3.558, 1.579, 7.6], [3.666, 2.724, 5.142], [8.484, 10.463, 16.578], [5.016, 9.659, 9.203], [6.39, 5.959, 14.904], [4.324, 0.111, 5.526], [2.386, 6.914, 5.747], [5.187, 4.408, 6.199], [7.48, 7.823, 7.633], [8.718, 7.011, 11.651], [4.714, 9.126, 6.071], [2.556, 3.998, 7.055], [10.251, 6.756, 11.964], [8.021, 4.08, 11.505], [8.326, 0.983, 15.281], [1.963, 3.365, 11.957], [6.7, 4.818, 6.576], [1.29, 4.928, 7.466], [7.807, 5.661, 11.912], [8.75, 9.73, 8.926], [6.331, 5.868, 22.517], [1.081, 8.622, 20.756], [2.984, 3.395, 17.248], [1.073, 5.894, 20.565], [2.723, 2.673, 15.395], [9.875, 9.846, 11.901], [8.432, 4.968, 16.741], [4.585, 8.624, 20.744], [4.583, 0.648, 20.56], [6.331, 0.618, 22.512], [1.019, 7.219, 16.56], [2.828, 5.869, 22.511], [9.834, 9.742, 21.054], [8.079, 1.904, 22.149], [2.855, 4.698, 18.936], [8.08, 7.153, 22.146], [1.082, 0.447, 18.482], [0.603, 4.562, 14.146], [1.07, 4.322, 17.052], [4.581, 1.906, 22.143], [4.58, 3.372, 20.754], [4.469, 0.695, 18.354], [10.157, 1.826, 18.262], [9.831, 8.306, 22.581], [6.341, 10.436, 18.813], [8.168, 0.779, 18.45], [6.329, 8.309, 22.568], [4.49, 6.085, 18.345], [4.581, 7.158, 22.138], [4.92, 7.602, 17.089], [6.329, 3.059, 22.578], [7.806, 2.558, 17.727], [1.077, 3.369, 20.753], [9.828, 5.864, 22.517], [8.087, 8.618, 20.756], [9.795, 8.5, 17.047], [9.826, 4.488, 21.046], [9.827, 3.057, 22.574], [3.995, 10.304, 16.674], [9.808, 4.631, 18.931], [8.218, 5.998, 18.469], [2.827, 4.49, 21.046], [9.743, 9.861, 18.888], [2.834, 8.308, 22.568], [2.947, 8.594, 16.937], [9.834, 0.616, 22.526], [2.476, 3.894, 13.823], [2.86, 9.812, 18.916], [2.828, 3.058, 22.574], [2.834, 9.741, 21.043], [8.086, 0.643, 20.568], [4.582, 5.893, 20.561], [3.09, 8.525, 14.872], [1.079, 1.905, 22.146], [2.835, 0.617, 22.51], [4.612, 3.63, 13.316], [4.259, 4.907, 16.76], [6.332, 5.166, 18.734], [9.704, 3.413, 17.139], [6.331, 4.49, 21.048], [8.077, 3.365, 20.754], [1.078, 7.155, 22.145], [2.549, 1.805, 18.38], [9.384, 2.237, 15.42], [8.078, 5.893, 20.565], [1.109, 5.958, 18.331], [4.847, 2.431, 17.497], [4.185, 0.239, 13.688], [1.076, 0.646, 20.565], [1.039, 9.744, 16.877], [6.337, 9.741, 21.043], [6.857, 7.628, 15.733], [3.373, 0.907, 15.256], [1.234, 6.044, 10.852], [2.957, 6.692, 10.99], [7.363, 0.24, 11.737], [7.342, 0.504, 9.942], [2.742, 7.182, 18.452], [7.704, 7.727, 17.615], [0.883, 6.817, 14.179], [6.34, 3.809, 16.231], [7.976, 3.19, 12.81], [5.081, 5.876, 12.772], [9.972, 7.15, 18.564], [9.613, 3.406, 13.886], [5.869, 1.725, 12.954], [2.962, 5.78, 13.837], [8.942, 7.861, 15.364]]}, "run_times": ["melt and quench of 2 cells with the learned potential PET-MAD, 64 runs (160 atoms): 3,018 to 5,734 s each on 4 vCPUs (AMD EPYC, Intel Xeon).", "r²SCAN relaxation, 128 runs (160 atoms): 147 to 932 s each on 16 vCPUs (AMD EPYC, Intel Xeon).", "HSE06 single point, 4 runs (160 atoms): 391 to 880 s each on 16 vCPUs (AMD EPYC, Intel Xeon)."]}